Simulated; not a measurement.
{"series": "A free film of a compound in the phase monoclinic (P2₁/c) with (010) faces, 6 layers of cations thick, at its crystal's own lattice, with 1 × (NH3 taken up) on each face of the cell", "what_changes": "the compound", "about": "These values are gathered from the members' own records, and the series may have further members that aren't given here. A pair of members is compared in the methods that have both. The methods disagree on it if two put it in opposite orders, each by more than any stated margin, and it's otherwise too close to tell if one is within that margin. Signs are counted likewise. A percentage is null where the mean size is within the margin. Agreement between methods doesn't show that they're right.", "quantities": [{"quantity": "the mean surface energy of its two faces, against free NH3 at 0 K, in J/m²", "methods_and_checks": ["Single points, in VASP unless another code is named, on r²SCAN+rVV10 structures that the learned potential PET-MAD searched, at 0 K with static nuclei. One-shot HSE06 is HSE06's energy and levels on r²SCAN+rVV10's orbitals, without self-consistency. r²SCAN+rVV10's adsorption energies of water, with no vibrations, against 10 heats measured on oxides' powders: 39% off on average (our mark is 25%), and 10 are too large in size; the changes between them are 59% off (mark 50%), and 26 of 33 go the right way. This missed our marks. r²SCAN+rVV10's adsorption energies of water and ammonia, with no vibrations, against 6 from thermal desorption off single faces of TiO2 and MgO: 24% off on average (our mark is 25%), and 5 are too large in size; the changes between them are 40% off (mark 50%), and 6 of 6 go the right way. This met our marks. r²SCAN+rVV10's surface energies with water, against 7 measured on powders: 62% off on average (our mark is 25%), and 0 are too large in size; the changes between them are 92% off (mark 50%), and 13 of 17 go the right way. This missed our marks. A search with twice the effort, from another seed, found a lower form, by over 0.02 J/m², in 3 of 34 films with an ending or moved ions that keep their phase. The largest gain was 0.09 J/m², or 8% of their mean surface energy. The records give the forms so found, but a film with no such start may have missed as much."], "members": [{"member": "HfO2", "r²SCAN+rVV10": 1.131, "r²SCAN": 1.01, "PBEsol": 0.898, "LDA": 0.9, "one-shot HSE06": 0.99, "HSE06": 0.985}, {"member": "ZrO2", "r²SCAN+rVV10": 0.987, "r²SCAN": 0.877, "PBEsol": 0.795, "LDA": 0.801, "one-shot HSE06": 0.886, "HSE06": 0.882}, {"member": "Hf0.5Zr0.5O2", "r²SCAN+rVV10": 1.051, "r²SCAN": 0.936, "PBEsol": 0.84, "LDA": 0.843, "one-shot HSE06": 0.932, "HSE06": 0.928}], "agreement": {"margin": 0.02, "all methods": {"on_each_member's_sign": {"agree": 3, "disagree": 0}, "on_each_pair's_order": {"agree": 3, "disagree": 0}}, "r²SCAN against r²SCAN+rVV10": {"on_each_member's_sign": {"agree": 3, "disagree": 0}, "on_each_pair's_order": {"agree": 3, "disagree": 0}, "mean_difference": -0.115, "mean_absolute_difference_as_percent_of_the_mean_size": 10.9, "mean_absolute_difference_in_changes_between_members_as_percent_of_their_mean_size": 7.6}, "PBEsol against r²SCAN+rVV10": {"on_each_member's_sign": {"agree": 3, "disagree": 0}, "on_each_pair's_order": {"agree": 3, "disagree": 0}, "mean_difference": -0.212, "mean_absolute_difference_as_percent_of_the_mean_size": 20.1, "mean_absolute_difference_in_changes_between_members_as_percent_of_their_mean_size": 28.5}, "LDA against r²SCAN+rVV10": {"on_each_member's_sign": {"agree": 3, "disagree": 0}, "on_each_pair's_order": {"agree": 3, "disagree": 0}, "mean_difference": -0.208, "mean_absolute_difference_as_percent_of_the_mean_size": 19.7, "mean_absolute_difference_in_changes_between_members_as_percent_of_their_mean_size": 31.3}, "one-shot HSE06 against r²SCAN+rVV10": {"on_each_member's_sign": {"agree": 3, "disagree": 0}, "on_each_pair's_order": {"agree": 3, "disagree": 0}, "mean_difference": -0.12, "mean_absolute_difference_as_percent_of_the_mean_size": 11.4, "mean_absolute_difference_in_changes_between_members_as_percent_of_their_mean_size": 27.8}, "HSE06 against r²SCAN+rVV10": {"on_each_member's_sign": {"agree": 3, "disagree": 0}, "on_each_pair's_order": {"agree": 3, "disagree": 0}, "mean_difference": -0.125, "mean_absolute_difference_as_percent_of_the_mean_size": 11.8, "mean_absolute_difference_in_changes_between_members_as_percent_of_their_mean_size": 28.5}}}, {"quantity": "the film's energy over the compound's usual crystal, against free NH3 at 0 K, in meV per cation", "methods_and_checks": ["Single points, in VASP unless another code is named, on r²SCAN+rVV10 structures that the learned potential PET-MAD searched, at 0 K with static nuclei. One-shot HSE06 is HSE06's energy and levels on r²SCAN+rVV10's orbitals, without self-consistency. r²SCAN+rVV10's adsorption energies of water, with no vibrations, against 10 heats measured on oxides' powders: 39% off on average (our mark is 25%), and 10 are too large in size; the changes between them are 59% off (mark 50%), and 26 of 33 go the right way. This missed our marks. r²SCAN+rVV10's adsorption energies of water and ammonia, with no vibrations, against 6 from thermal desorption off single faces of TiO2 and MgO: 24% off on average (our mark is 25%), and 5 are too large in size; the changes between them are 40% off (mark 50%), and 6 of 6 go the right way. This met our marks. r²SCAN+rVV10's surface energies with water, against 7 measured on powders: 62% off on average (our mark is 25%), and 0 are too large in size; the changes between them are 92% off (mark 50%), and 13 of 17 go the right way. This missed our marks. A search with twice the effort, from another seed, found a lower form, by over 0.02 J/m², in 3 of 34 films with an ending or moved ions that keep their phase. The largest gain was 0.09 J/m², or 8% of their mean surface energy. The records give the forms so found, but a film with no such start may have missed as much."], "members": [{"member": "HfO2", "r²SCAN+rVV10": 310.0, "r²SCAN": 276.9, "PBEsol": 246.2, "LDA": 246.7, "one-shot HSE06": 271.4, "HSE06": 269.9}, {"member": "ZrO2", "r²SCAN+rVV10": 275.2, "r²SCAN": 244.6, "PBEsol": 221.6, "LDA": 223.3, "one-shot HSE06": 246.9, "HSE06": 245.9}, {"member": "Hf0.5Zr0.5O2", "r²SCAN+rVV10": 290.4, "r²SCAN": 258.6, "PBEsol": 232.2, "LDA": 233.0, "one-shot HSE06": 257.6, "HSE06": 256.3}], "agreement": {"margin": 3.0, "all methods": {"on_each_member's_sign": {"agree": 3, "disagree": 0}, "on_each_pair's_order": {"agree": 3, "disagree": 0}}, "r²SCAN against r²SCAN+rVV10": {"on_each_member's_sign": {"agree": 3, "disagree": 0}, "on_each_pair's_order": {"agree": 3, "disagree": 0}, "mean_difference": -31.8, "mean_absolute_difference_as_percent_of_the_mean_size": 10.9, "mean_absolute_difference_in_changes_between_members_as_percent_of_their_mean_size": 7.2}, "PBEsol against r²SCAN+rVV10": {"on_each_member's_sign": {"agree": 3, "disagree": 0}, "on_each_pair's_order": {"agree": 3, "disagree": 0}, "mean_difference": -58.5, "mean_absolute_difference_as_percent_of_the_mean_size": 20.1, "mean_absolute_difference_in_changes_between_members_as_percent_of_their_mean_size": 29.3}, "LDA against r²SCAN+rVV10": {"on_each_member's_sign": {"agree": 3, "disagree": 0}, "on_each_pair's_order": {"agree": 3, "disagree": 0}, "mean_difference": -57.5, "mean_absolute_difference_as_percent_of_the_mean_size": 19.7, "mean_absolute_difference_in_changes_between_members_as_percent_of_their_mean_size": 32.8}, "one-shot HSE06 against r²SCAN+rVV10": {"on_each_member's_sign": {"agree": 3, "disagree": 0}, "on_each_pair's_order": {"agree": 3, "disagree": 0}, "mean_difference": -33.2, "mean_absolute_difference_as_percent_of_the_mean_size": 11.4, "mean_absolute_difference_in_changes_between_members_as_percent_of_their_mean_size": 29.6}, "HSE06 against r²SCAN+rVV10": {"on_each_member's_sign": {"agree": 3, "disagree": 0}, "on_each_pair's_order": {"agree": 3, "disagree": 0}, "mean_difference": -34.5, "mean_absolute_difference_as_percent_of_the_mean_size": 11.8, "mean_absolute_difference_in_changes_between_members_as_percent_of_their_mean_size": 31.0}}}, {"quantity": "the film's gap, in eV", "methods_and_checks": ["Single points, in VASP unless another code is named, on r²SCAN+rVV10 structures that the learned potential PET-MAD searched, at 0 K with static nuclei. One-shot HSE06 is HSE06's energy and levels on r²SCAN+rVV10's orbitals, without self-consistency. The crystals' ionisation energies in HSE06, one-shot or self-consistent, against 9 from photoemission on oxides and GaN: 7% off on average (our mark is 10%), and 3 are too large in size; the changes between them are 71% off (mark 50%), and 24 of 27 go the right way. This missed our marks. A search with twice the effort, from another seed, found a lower form, by over 0.02 J/m², in 3 of 34 films with an ending or moved ions that keep their phase. The largest gain was 0.09 J/m², or 8% of their mean surface energy. The records give the forms so found, but a film with no such start may have missed as much. With hydrogen on the faces, the levels depend on which of several nearly tied arrangements is lowest. In 33 of our first 94 watered films with several forms, those within 0.1 eV of each other differed by over 0.5 eV in the vacuum's step, and by up to 1.9 eV, or 30% of an ionisation energy. One-shot gaps are wider than self-consistent ones by 10% in TiO2, 32% in CeO2, and within 5% of them in our other compounds that had both."], "members": [{"member": "HfO2", "r²SCAN+rVV10": 4.42, "one-shot HSE06": 5.66, "HSE06": 5.58}, {"member": "ZrO2", "r²SCAN+rVV10": 4.03, "one-shot HSE06": 5.24, "HSE06": 5.15}, {"member": "Hf0.5Zr0.5O2", "r²SCAN+rVV10": 4.13, "one-shot HSE06": 5.35, "HSE06": 5.26}], "agreement": {"margin": 0.05, "all methods": {"on_each_member's_sign": {"agree": 3, "disagree": 0}, "on_each_pair's_order": {"agree": 3, "disagree": 0}}, "one-shot HSE06 against r²SCAN+rVV10": {"on_each_member's_sign": {"agree": 3, "disagree": 0}, "on_each_pair's_order": {"agree": 3, "disagree": 0}, "mean_difference": 1.22, "mean_absolute_difference_as_percent_of_the_mean_size": 29.2, "mean_absolute_difference_in_changes_between_members_as_percent_of_their_mean_size": 7.7}, "HSE06 against r²SCAN+rVV10": {"on_each_member's_sign": {"agree": 3, "disagree": 0}, "on_each_pair's_order": {"agree": 3, "disagree": 0}, "mean_difference": 1.14, "mean_absolute_difference_as_percent_of_the_mean_size": 27.1, "mean_absolute_difference_in_changes_between_members_as_percent_of_their_mean_size": 10.3}}}, {"quantity": "the crystal's ionisation energy through the film's faces, as their mean, in eV", "methods_and_checks": ["Single points, in VASP unless another code is named, on r²SCAN+rVV10 structures that the learned potential PET-MAD searched, at 0 K with static nuclei. One-shot HSE06 is HSE06's energy and levels on r²SCAN+rVV10's orbitals, without self-consistency. The crystals' ionisation energies in HSE06, one-shot or self-consistent, against 9 from photoemission on oxides and GaN: 7% off on average (our mark is 10%), and 3 are too large in size; the changes between them are 71% off (mark 50%), and 24 of 27 go the right way. This missed our marks. A search with twice the effort, from another seed, found a lower form, by over 0.02 J/m², in 3 of 34 films with an ending or moved ions that keep their phase. The largest gain was 0.09 J/m², or 8% of their mean surface energy. The records give the forms so found, but a film with no such start may have missed as much. With hydrogen on the faces, the levels depend on which of several nearly tied arrangements is lowest. In 33 of our first 94 watered films with several forms, those within 0.1 eV of each other differed by over 0.5 eV in the vacuum's step, and by up to 1.9 eV, or 30% of an ionisation energy. One-shot gaps are wider than self-consistent ones by 10% in TiO2, 32% in CeO2, and within 5% of them in our other compounds that had both."], "members": [{"member": "HfO2", "r²SCAN+rVV10": 5.74, "one-shot HSE06": 6.47, "HSE06": 6.45}, {"member": "ZrO2", "r²SCAN+rVV10": 5.74, "one-shot HSE06": 6.47, "HSE06": 6.44}, {"member": "Hf0.5Zr0.5O2", "r²SCAN+rVV10": 5.73, "one-shot HSE06": 6.46, "HSE06": 6.44}], "agreement": {"margin": 0.05, "all methods": {"on_each_member's_sign": {"agree": 3, "disagree": 0}, "on_each_pair's_order": {"agree": 0, "disagree": 0, "too_close_to_tell": 3}}, "one-shot HSE06 against r²SCAN+rVV10": {"on_each_member's_sign": {"agree": 3, "disagree": 0}, "on_each_pair's_order": {"agree": 0, "disagree": 0, "too_close_to_tell": 3}, "mean_difference": 0.73, "mean_absolute_difference_as_percent_of_the_mean_size": 12.7, "mean_absolute_difference_in_changes_between_members_as_percent_of_their_mean_size": null}, "HSE06 against r²SCAN+rVV10": {"on_each_member's_sign": {"agree": 3, "disagree": 0}, "on_each_pair's_order": {"agree": 0, "disagree": 0, "too_close_to_tell": 3}, "mean_difference": 0.707, "mean_absolute_difference_as_percent_of_the_mean_size": 12.3, "mean_absolute_difference_in_changes_between_members_as_percent_of_their_mean_size": null}}}, {"quantity": "the energy of the change from the bare film, against free NH3 at 0 K, in eV for each (NH3 taken up)", "methods_and_checks": ["Single points, in VASP unless another code is named, on r²SCAN+rVV10 structures that the learned potential PET-MAD searched, at 0 K with static nuclei. One-shot HSE06 is HSE06's energy and levels on r²SCAN+rVV10's orbitals, without self-consistency. r²SCAN+rVV10's adsorption energies of water, with no vibrations, against 10 heats measured on oxides' powders: 39% off on average (our mark is 25%), and 10 are too large in size; the changes between them are 59% off (mark 50%), and 26 of 33 go the right way. This missed our marks. r²SCAN+rVV10's adsorption energies of water and ammonia, with no vibrations, against 6 from thermal desorption off single faces of TiO2 and MgO: 24% off on average (our mark is 25%), and 5 are too large in size; the changes between them are 40% off (mark 50%), and 6 of 6 go the right way. This met our marks. r²SCAN+rVV10's surface energies with water, against 7 measured on powders: 62% off on average (our mark is 25%), and 0 are too large in size; the changes between them are 92% off (mark 50%), and 13 of 17 go the right way. This missed our marks. A search with twice the effort, from another seed, found a lower form, by over 0.02 J/m², in 3 of 34 films with an ending or moved ions that keep their phase. The largest gain was 0.09 J/m², or 8% of their mean surface energy. The records give the forms so found, but a film with no such start may have missed as much."], "members": [{"member": "HfO2", "r²SCAN+rVV10": -1.093, "r²SCAN": -0.91, "PBEsol": -0.954, "LDA": -1.37, "one-shot HSE06": -0.728, "HSE06": -0.734}, {"member": "ZrO2", "r²SCAN+rVV10": -1.029, "r²SCAN": -0.854, "PBEsol": -0.897, "LDA": -1.303, "one-shot HSE06": -0.685, "HSE06": -0.693}, {"member": "Hf0.5Zr0.5O2", "r²SCAN+rVV10": -1.056, "r²SCAN": -0.876, "PBEsol": -0.921, "LDA": -1.333, "one-shot HSE06": -0.702, "HSE06": -0.708}], "agreement": {"margin": 0.03, "all methods": {"on_each_member's_sign": {"agree": 3, "disagree": 0}, "on_each_pair's_order": {"agree": 1, "disagree": 0, "too_close_to_tell": 2}}, "r²SCAN against r²SCAN+rVV10": {"on_each_member's_sign": {"agree": 3, "disagree": 0}, "on_each_pair's_order": {"agree": 2, "disagree": 0, "too_close_to_tell": 1}, "mean_difference": 0.179, "mean_absolute_difference_as_percent_of_the_mean_size": 16.9, "mean_absolute_difference_in_changes_between_members_as_percent_of_their_mean_size": 12.5}, "PBEsol against r²SCAN+rVV10": {"on_each_member's_sign": {"agree": 3, "disagree": 0}, "on_each_pair's_order": {"agree": 2, "disagree": 0, "too_close_to_tell": 1}, "mean_difference": 0.135, "mean_absolute_difference_as_percent_of_the_mean_size": 12.8, "mean_absolute_difference_in_changes_between_members_as_percent_of_their_mean_size": 10.9}, "LDA against r²SCAN+rVV10": {"on_each_member's_sign": {"agree": 3, "disagree": 0}, "on_each_pair's_order": {"agree": 2, "disagree": 0, "too_close_to_tell": 1}, "mean_difference": -0.276, "mean_absolute_difference_as_percent_of_the_mean_size": 26.1, "mean_absolute_difference_in_changes_between_members_as_percent_of_their_mean_size": 4.7}, "one-shot HSE06 against r²SCAN+rVV10": {"on_each_member's_sign": {"agree": 3, "disagree": 0}, "on_each_pair's_order": {"agree": 1, "disagree": 0, "too_close_to_tell": 2}, "mean_difference": 0.354, "mean_absolute_difference_as_percent_of_the_mean_size": 33.4, "mean_absolute_difference_in_changes_between_members_as_percent_of_their_mean_size": 32.8}, "HSE06 against r²SCAN+rVV10": {"on_each_member's_sign": {"agree": 3, "disagree": 0}, "on_each_pair's_order": {"agree": 1, "disagree": 0, "too_close_to_tell": 2}, "mean_difference": 0.348, "mean_absolute_difference_as_percent_of_the_mean_size": 32.8, "mean_absolute_difference_in_changes_between_members_as_percent_of_their_mean_size": 35.9}}}, {"quantity": "the mean surface stress, in N/m", "methods_and_checks": ["Single points, in VASP unless another code is named, on r²SCAN+rVV10 structures that the learned potential PET-MAD searched, at 0 K with static nuclei. One-shot HSE06 is HSE06's energy and levels on r²SCAN+rVV10's orbitals, without self-consistency. It hasn't been checked against measurements. A search with twice the effort, from another seed, found a lower form, by over 0.02 J/m², in 3 of 34 films with an ending or moved ions that keep their phase. The largest gain was 0.09 J/m², or 8% of their mean surface energy. The records give the forms so found, but a film with no such start may have missed as much."], "members": [{"member": "HfO2", "r²SCAN+rVV10": 1.98}, {"member": "ZrO2", "r²SCAN+rVV10": 1.86}, {"member": "Hf0.5Zr0.5O2", "r²SCAN+rVV10": 1.84}]}]}